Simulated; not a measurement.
{"film": "amorphous In–Ga–Zn oxide (In:Ga:Zn = 5:1:6)", "defect": "one added H", "method": "Plane-wave PAW DFT in VASP 6.6.1, with the potentials In_d, Ga_d_GW, Zn, O and H, at 450 eV, in a periodic amorphous cell of about 72 metal atoms, made self-consistent at the one k-point (¼, ¼, ¼). Each run begins with a rough one in PBEsol, which in a charged cell gives a BRMIX warning, as it starts from neutral atoms. Every run is a single point at a structure that r²SCAN relaxed in our DFT code, in a cell that a learned potential had quenched. A defect's structure is a minimum from a search about one site. It needn't be the lowest there, nor its charge the stable one. The cell has one defect for about 100 O, and a uniform background cancels any charge. Its O are matched to the perfect film's by the least movement, which also names any vacant site, and a distance from the defect is from the nearest of that site and its H. r²SCAN and LAK are meta-GGAs, and HSE06 is a screened hybrid. A shift is a core electron's binding energy, as XPS sees it, less its element's mean in the perfect cell. An initial-state shift has no hole, and is that of the depth of r²SCAN's 1s level, for the metals too. A shift with the hole comes from the cost in total energy of taking an electron from one atom's O 1s, In 3d, Ga 2p or Zn 2p shell and out of the cell, while the valence electrons relax, without spin, and the atoms and the other core electrons are held. That cost less the 1s level's depth is set against its mean over eight O, or two atoms of that metal, drawn at random from the perfect cell, and the difference is added to the initial-state shift. A defect's cell is aligned with the perfect one on the levels of the half of the atoms that lie furthest from the defect. The atoms described are any hydroxyl's O, the nearest metal to any H on metal and, where electrons are trapped, the nearby metal or pair of metals whose spheres gain most s electrons in r²SCAN. Beside an H, those must also match the metals that hold the electrons in our DFT code. If that leaves no O or no metal, the most changed one is added, which is that within 4 Å whose 1s level the defect moves most, up or down. In, Ga and Zn count as bonded to O within 2.65, 2.35 and 2.5 Å, and to H within 2.45, 2.2 and 2.25, and H to O within 1.3.", "film's_making": "The film is modelled by 7 cubic, periodic and stoichiometric cells of 162 atoms, with no surface and no hydrogen of their own. A learned potential cooled each from a melt, at 10 K/ps from 1,900 to 700 K, at no pressure. 1 more of this film's cells was dropped for beginning to crystallise. r²SCAN relaxed the cells to zero pressure, though a cube keeps a shear stress of about 1 GPa, and aged them: it put a vacancy (neutral, and +2) or a proton at each O, or a hydride beside each metal atom, relaxed, undid that and relaxed again, and kept any form that was over 0.04 eV lower with no O–O or metal–metal bond. A wider search can still find lower ones. A sputtered or ALD film isn't made so, and its structure may differ.", "known_errors": "An initial-state shift can have the wrong sign beside a defect: in our first 450 or so defects, r²SCAN's hole added 0.4 to 1.0 eV at a hydroxyl, and took 0.3 to 1.0 eV from a metal with trapped electrons, 0.2 ± 0.1 from a hydride's metal and 0.1 ± 0.2 from an O beside a vacancy. Beside a charged defect that was alone, with no free carriers, the shifts would be roughly 0.2 eV higher for each positive charge and lower for each negative one, which can be 100% of them, and that isn't added. The few drawn atoms leave the zero of the shifts with a hole unsure by about 0.04 eV, or 8% of a shift of 0.5 eV. In five defects' cells, a cutoff of 600 eV or four k-points moved r²SCAN's shifts by at most 0.01 eV, or 2% of their mean size. Between gases, such shifts were within about 5% of those of PySCF with all electrons, though each metal had only two or three gases. No larger cell was tried, and no second code has repeated a film.", "lab_check": "Against hydroxyls' measured O 1s shifts in eight crystalline hydroxides and oxyhydroxides, r²SCAN's were 14% (0.16 eV) off on average, mostly too small, which passes our bar of 25%. LAK's and HSE06's were 12% off. In amorphous InGaZnO₄, ZnGa₂O₄ and ZnAl₂O₄, seven separations of O 1s from a metal's line, less the same in that metal's own oxide, were 92% (0.23 eV) off in r²SCAN, which misses that bar, though the sources themselves scatter by 0.1 to 0.3 eV. The shifts of metal–metal bonds in GaSe and InSe had the right sign and were 33% too small, but are too few for a test. No shift at a vacancy or a hydride was checked.", "series": "XPS shifts: added H atoms in amorphous In–Ga–Zn oxide (In:Ga:Zn = 5:1:6)", "cell": {"name": "cell 1, site 149", "atoms_with_no_defect": "In30 Ga6 Zn36 O90", "side_Å": 12.66, "film's_density_g/cm³": 6.14}, "charge": "−1", "hydrogen_is": "H on metal", "atoms_within_4_Å_of_the_defect_or_described_below,_by_their_numbers_in_this_cell,_xyz_in_Å": "H 162: 0.00 0.00 0.00; In 25: -1.32 0.57 1.14; Zn 63: 2.12 -0.59 -0.21; Zn 40: 1.04 -0.58 2.24; O 148: -0.96 1.36 -2.04; O 90: 1.28 2.30 -0.46; O 129: -0.79 -1.40 2.15; O 149: 0.43 1.36 2.34; O 83: 1.56 -1.12 -2.03; O 94: 1.61 -2.21 0.88; O 85: -2.97 -0.44 0.13; O 82: 2.78 0.31 1.42; Zn 39: -0.48 3.11 -0.60; O 104: -0.87 -2.98 -0.83; In 10: 0.44 0.20 -3.28; In 11: -2.69 0.08 -1.94; In 17: -0.27 -3.14 1.17; O 115: -1.88 2.72 0.84; Zn 44: 0.42 -2.68 -2.12; In 26: 2.14 2.32 1.43; O 143: -2.06 0.80 3.12", "about_this_form": ["This form came from a search for H on metal, which usually isn't the lowest at this charge: in r²SCAN a hydroxyl beside a metal–metal bond is often lower."], "atoms": [{"line": "O 1s of atom 149", "is": "the most changed O within 4 Å", "neighbours_(and_how_many_O_each_metal_has)": "Zn at 1.95 Å (5 O), Zn at 2.04 Å (5 O), In at 2.15 Å (5 O), In at 2.27 Å (5 O)", "from_the_defect_Å": 2.74, "in_the_perfect_film": "Zn at 2.02 Å (5 O), Zn at 2.03 Å (5 O), In at 2.17 Å (5 O), In at 2.19 Å (5 O)", "moved_from_there_Å": 0.17, "initial-state_shift_in_r²SCAN_eV": -0.65, "of_which_the_change_from_the_perfect_film_eV": -0.51, "shift_with_the_hole_eV": {"r²SCAN": -0.74, "LAK": -0.77, "HSE06": -0.77}}, {"line": "In 3d of atom 25", "is": "the nearest metal to an H on metal", "neighbours": "O at 2.13, 2.18, 2.24, 2.27 and 2.27 Å; H at 1.84 Å; nearest metal Zn at 2.85 Å", "from_the_defect_Å": 1.84, "in_the_perfect_film": "O at 2.07, 2.08, 2.17, 2.17 and 2.23 Å; nearest metal Zn at 3.01 Å", "moved_from_there_Å": 0.23, "initial-state_shift_in_r²SCAN_eV": -0.34, "of_which_the_change_from_the_perfect_film_eV": -0.51, "shift_with_the_hole_eV": {"r²SCAN": -0.53, "LAK": -0.54, "HSE06": -0.6}}], "other_atoms_within_4_Å": {"columns": "the atom (and its neighbours), its distance from the defect in Å, its initial-state shift in r²SCAN, and the change in that from the perfect film, in eV", "rows": ["Zn 63 (4 O and 1 H, was 4 O) 2.21 -0.04 0.04", "Zn 40 (5 O) 2.54 -0.27 -0.07", "O 148 (In3Zn) 2.63 -0.24 -0.05", "O 90 (In2Zn) 2.67 -0.31 -0.11", "O 129 (In3Zn) 2.68 -0.31 -0.32", "O 83 (In2Zn2, was InZn2) 2.80 0.15 0.33", "O 94 (In2Zn2) 2.87 -0.37 -0.12", "O 85 (In2Zn2) 3.01 -0.06 -0.21", "O 82 (InZn3) 3.14 -0.41 -0.15", "Zn 39 (5 O) 3.20 -0.18 -0.07", "O 104 (In2Zn) 3.22 -0.15 0.05", "In 10 (6 O) 3.32 -0.03 0.16", "In 11 (5 O, was 6 O) 3.32 0.24 0.15", "In 17 (5 O) 3.37 -0.45 -0.08", "O 115 (InZn3) 3.41 0.18 -0.24", "Zn 44 (4 O) 3.44 0.47 0.25", "In 26 (5 O) 3.46 -0.29 -0.11", "O 143 (In3Zn) 3.82 -0.69 -0.20"]}, "initial-state_shifts_in_r²SCAN_of_the_cell's_90_O": {"mean_change_from_the_perfect_film_of_the_11_within_4_Å_eV": -0.14, "greatest_eV": {"here": 1.04, "at_the_same_sites_in_the_perfect_film": 1.07}, "number_over_+0.8_eV": {"here": 1, "at_the_same_sites_in_the_perfect_film": 1}}, "rough_addition_to_the_shifts_beside_the_defect_if_it_were_alone,_with_no_background_or_free_carriers,_as_a_point_charge_in_the_film's_calculated_static_permittivity_eV": -0.19, "mean_seconds_for_one_hole_on_16_vCPUs,_with_the_last_two_starting_from_r²SCAN's_orbitals": {"the start in PBEsol": 224, "r²SCAN": 339, "LAK": 462, "HSE06": 2280}, "run_times": ["r²SCAN ground state, with core levels and field gradients, in VASP, 2 runs (162 to 163 atoms): 582 to 756 s each on 16 vCPUs (AMD EPYC).", "single points with a core hole in r²SCAN, then LAK, then HSE06, in VASP, 2 runs (163 atoms): 3,012 to 3,603 s each on 16 vCPUs (AMD EPYC).", "LAK ground state, with core levels and field gradients, in VASP (163 atoms): 752 s on 16 vCPUs (AMD EPYC).", "HSE06 ground state, with core levels and field gradients, in VASP (163 atoms): 2,284 s on 16 vCPUs (AMD EPYC)."]}